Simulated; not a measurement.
{"film": "amorphous In–Zn oxide (In:Zn = 1:5)", "defect": "one added H", "method": "Plane-wave PAW DFT in VASP 6.6.1, with the potentials In_d, Ga_d_GW, Zn, O and H, at 450 eV, in a periodic amorphous cell of about 72 metal atoms, made self-consistent at the one k-point (¼, ¼, ¼). Each run begins with a rough one in PBEsol, which in a charged cell gives a BRMIX warning, as it starts from neutral atoms. Every run is a single point at a structure that r²SCAN relaxed in our DFT code, in a cell that a learned potential had quenched. A defect's structure is a minimum from a search about one site. It needn't be the lowest there, nor its charge the stable one. The cell has one defect for about 100 O, and a uniform background cancels any charge. Its O are matched to the perfect film's by the least movement, which also names any vacant site, and a distance from the defect is from the nearest of that site and its H. The O K edge is the absorption of X-rays by one O's 1s electron, in the dipole approximation, as the mean of three polarisations. The cell is made self-consistent, without spin, with a whole 1s electron or half of one taken from that O and from the cell, in the meta-GGA r²SCAN or LAK. With that density held, the empty levels are found at four special k-points. A line's energy is its level, plus the cost in total energy of the whole hole in the same functional, plus one constant for each method, which puts crystalline ZnO's highest peak at 537.6 eV, the median of seven published spectra, which span 1.1 eV. Lines are Gaussians, 1 eV wide at half height, and there are no vibrations or excitations of a second electron. Everything is for 528 to 548 eV. The edge is where the cross-section first reaches 0.25 Mb, the mean energy is weighted by it, and a peak is a maximum that stands out by 3% of the highest. An initial-state shift is the depth of r²SCAN's 1s level with no hole, less the mean in the perfect cell. For that, the levels of the half of the atoms that lie furthest from the defect are aligned with the perfect cell's. The O is the hydroxyl's, or at a vacancy the one within 4 Å whose level the vacancy changes most, up or down. It's compared with the O at the same site of the perfect film. A film's spectrum would be the mean over all its O. The initial-state shifts aren't corrected for the charged defect's periodic images or background. In, Ga and Zn count as bonded to O within 2.65, 2.35 and 2.5 Å, and to H within 2.45, 2.2 and 2.25, and H to O within 1.3.", "film's_making": "The film is modelled by 6 cubic, periodic and stoichiometric cells of 150 atoms, with no surface and no hydrogen of their own. A learned potential cooled each from a melt, at 30 K/ps from 1,900 to 700 K, at no pressure. Most compositions were cooled more slowly, but those like this one then tend to crystallise. 2 more of this film's cells were dropped for beginning to crystallise. r²SCAN relaxed the cells to zero pressure, though a cube keeps a shear stress of about 1 GPa, and aged them: it put a vacancy (neutral, and +2) or a proton at each O, or a hydride beside each metal atom, relaxed, undid that and relaxed again, and kept any form that was over 0.04 eV lower with no O–O or metal–metal bond. A wider search can still find lower ones. A sputtered or ALD film isn't made so, and its structure may differ.", "known_errors": "At three sites in r²SCAN with a whole hole, a 3×3×3 mesh in place of the four k-points changed the cross-section by 1% on average, and moved the edge and peaks by at most 0.1 eV, though a faint peak can come or go. No larger cell was tried, and no second code has repeated a spectrum.", "lab_check": "Six measured peaks of crystalline β-Ga₂O₃, In₂O₃ and Mg(OH)₂ were compared with our nearest ones. On the scale that we had fixed beforehand, from the highest peaks of ZnO and MgO, r²SCAN's with a whole hole were 1.0 eV off on average, or 30% of the peaks' spacing, which misses our bar of 15%. That matched different peaks of MgO, so after seeing the spectra we set the scale here on ZnO alone. On it the miss is 0.5 eV (15%) with a whole hole in either functional, which is no fresh test. Half a hole does as well on the oxides, but gives no separate first peak in the hydroxide. The heights weren't checked, and we found no measured spectrum of a film like these or of a defect.", "series": "O K edges: added H atoms in amorphous In–Zn oxide (In:Zn = 1:5)", "cell": {"name": "cell 3, site 145", "atoms_with_no_defect": "In12 Zn60 O78", "side_Å": 12.24, "film's_density_g/cm³": 5.92}, "charge": "+1", "hydrogen_is": "a hydroxyl", "atoms_within_4_Å_of_the_defect_or_described_below,_by_their_numbers_in_this_cell,_xyz_in_Å": "H 150: 0.00 0.00 0.00; O 108: 0.60 -0.08 0.76; Zn 70: 1.75 -1.35 -0.32; Zn 67: -0.73 -0.76 2.08; O 104: 0.23 -2.22 -1.09; Zn 52: 0.75 1.97 1.37; O 135: 2.14 0.16 -1.66; Zn 53: -1.83 1.19 -1.69; Zn 50: 1.11 1.80 -1.92; O 120: -0.98 1.41 2.30; O 125: -2.71 1.35 -0.09; O 122: 1.85 2.45 -0.17; Zn 66: -0.50 -1.49 -2.66; Zn 34: -1.40 -2.85 -0.33; O 109: -0.91 -2.68 1.55; O 75: -0.71 2.75 -2.03; O 145: -1.83 -0.02 -3.10; O 111: -3.11 -1.80 -0.76; Zn 24: -2.91 1.05 2.03; Zn 17: 3.45 1.36 -0.74; O 129: 3.30 -2.22 0.41", "about_this_form": ["A wider search in r²SCAN has since found a lower form at this site and charge."], "O": "atom 108", "is": "a hydroxyl's O", "neighbours_(and_how_many_O_each_metal_has)": "Zn at 1.99 Å (5 O), Zn at 2.03 Å (4 O), Zn at 2.15 Å (5 O); H at 0.967 Å", "from_the_defect_Å": 0.97, "in_the_perfect_film": "Zn at 1.97 Å (5 O), Zn at 2.02 Å (4 O), Zn at 2.05 Å (4 O), Zn at 2.15 Å (5 O)", "moved_from_there_Å": 0.8, "initial-state_shift_in_r²SCAN_eV": 0.79, "of_which_the_change_from_the_perfect_film_eV": 1.01, "absorption_in_the_perfect_film": {"cross-section_in_Mb_at_every_0.5_eV_from_528_eV": {"r²SCAN, whole hole": "0.00 0.00 0.00 0.00 0.01 0.04 0.12 0.25 0.48 0.80 1.02 1.02 0.97 0.90 0.79 0.65 0.56 0.59 0.61 0.53 0.49 0.49 0.49 0.52 0.51 0.51 0.55 0.56 0.54 0.53 0.53 0.54 0.51 0.43 0.40 0.41 0.40 0.42 0.44 0.45 0.47", "r²SCAN, half a hole": "0.00 0.00 0.00 0.01 0.04 0.10 0.18 0.29 0.49 0.79 1.00 1.09 1.12 1.06 0.90 0.75 0.76 0.83 0.73 0.62 0.59 0.59 0.62 0.60 0.57 0.59 0.64 0.65 0.64 0.63 0.64 0.65 0.61 0.53 0.49 0.47 0.48 0.49 0.50 0.55 0.54", "LAK, whole hole": "0.00 0.00 0.00 0.00 0.01 0.05 0.14 0.30 0.55 0.86 1.00 0.97 0.92 0.85 0.74 0.61 0.53 0.56 0.57 0.51 0.47 0.47 0.47 0.49 0.49 0.49 0.52 0.54 0.52 0.51 0.52 0.52 0.50 0.43 0.40 0.40 0.40 0.42 0.43 0.44 0.47"}, "peaks_in_eV_(and_Mb)": {"r²SCAN, whole hole": "533.2 (1.04), 536.8 (0.61), 541.4 (0.56)", "r²SCAN, half a hole": "533.9 (1.12), 536.4 (0.83), 539.1 (0.62), 541.3 (0.66)", "LAK, whole hole": "533.0 (1.00), 536.8 (0.58), 541.4 (0.54)"}, "edge_eV": {"r²SCAN, whole hole": 531.49, "r²SCAN, half a hole": 531.36, "LAK, whole hole": 531.36}, "mean_energy_eV": {"r²SCAN, whole hole": 538.68, "r²SCAN, half a hole": 538.78, "LAK, whole hole": 538.63}}, "absorption_with_the_defect": {"cross-section_in_Mb_at_every_0.5_eV_from_528_eV": {"r²SCAN, whole hole": "0.00 0.00 0.00 0.00 0.00 0.00 0.00 0.03 0.19 0.45 0.56 0.51 0.50 0.58 0.68 0.75 0.83 0.83 0.76 0.81 0.99 1.13 1.14 0.93 0.75 0.68 0.59 0.59 0.63 0.61 0.56 0.53 0.50 0.46 0.43 0.45 0.48 0.45 0.40 0.40 0.39", "r²SCAN, half a hole": "0.00 0.00 0.00 0.00 0.00 0.00 0.00 0.03 0.09 0.21 0.34 0.43 0.47 0.53 0.61 0.69 0.77 0.75 0.69 0.72 0.80 1.01 1.19 1.22 1.16 0.95 0.82 0.85 0.83 0.75 0.72 0.69 0.65 0.60 0.58 0.60 0.58 0.54 0.50 0.48 0.47", "LAK, whole hole": "0.00 0.00 0.00 0.00 0.00 0.00 0.00 0.04 0.25 0.54 0.58 0.48 0.47 0.56 0.67 0.75 0.82 0.81 0.74 0.79 0.97 1.10 1.10 0.90 0.69 0.64 0.58 0.55 0.59 0.59 0.54 0.51 0.48 0.45 0.43 0.43 0.47 0.46 0.41 0.39 0.39"}, "peaks_in_eV_(and_Mb)": {"r²SCAN, whole hole": "533.0 (0.56), 536.2 (0.84), 538.8 (1.16), 542.1 (0.63), 546.0 (0.48)", "r²SCAN, half a hole": "536.2 (0.77), 539.5 (1.22), 541.7 (0.85)", "LAK, whole hole": "532.8 (0.60), 536.2 (0.83), 538.7 (1.12), 542.3 (0.60), 546.2 (0.47)"}, "edge_eV": {"r²SCAN, whole hole": 532.13, "r²SCAN, half a hole": 532.66, "LAK, whole hole": 531.99}, "mean_energy_eV": {"r²SCAN, whole hole": 539.46, "r²SCAN, half a hole": 540.19, "LAK, whole hole": 539.39}}, "change_from_the_perfect_film_eV": {"edge": {"r²SCAN, whole hole": 0.64, "r²SCAN, half a hole": 1.29, "LAK, whole hole": 0.63}, "mean energy": {"r²SCAN, whole hole": 0.78, "r²SCAN, half a hole": 1.42, "LAK, whole hole": 0.76}}, "run_times": ["r²SCAN ground state, with core levels and field gradients, in VASP, 2 runs (150 to 151 atoms): 383 to 586 s each on 16 vCPUs (AMD EPYC).", "r²SCAN single point with a core hole, and its absorption at that density, in VASP, 2 runs (150 to 151 atoms): 1,289 to 1,460 s each on 16 vCPUs (AMD EPYC).", "r²SCAN single point with half a core hole, and its absorption at that density, in VASP, 2 runs (150 to 151 atoms): 1,223 to 1,261 s each on 16 vCPUs (AMD EPYC).", "LAK single point with a core hole, and its absorption at that density, in VASP, 2 runs (150 to 151 atoms): 923 to 1,817 s each on 16 vCPUs (AMD EPYC).", "LAK ground state, with core levels and field gradients, in VASP, 2 runs (150 to 151 atoms): 459 to 645 s each on 16 vCPUs (AMD EPYC)."]}